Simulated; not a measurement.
{"formula": "Co2Ni", "space_group": "Cmcm", "property": "orbital make-up of the electronic states", "method": {"name": "r²SCAN, with Löwdin's projections of the states", "program": "our DFT code", "known_error": "In our tests on 61 crystals, our DFT code and VASP agreed within 0.05 eV on a centre and 1 point on a share nine times in ten, but another choice of orbitals often changes a share by 10 to 60% of itself, and typically moves a centre by 0.1 eV, or by 0.3 for an early metal's d and 0.7 for a metal's p."}, "notes": ["Our DFT code projects the states on free atoms' orbitals, made orthogonal by Löwdin's method, and our own script averages over energy, so counts and shares are approximate.", "A shell's centre is the mean energy of the middle 80% of its filled states, over all its element's atoms, and its marks are the means around their 10% and 90% points. Its count includes its share of the bonds, so a formally empty shell has one too.", "Energies are from the Fermi level, and states are counted down to −12 eV. A shell may have gaps between its marks, so its centre is a mean and needn't be a level. Weight in a distant band can pull a mark far out, and the centre too.", "Densities of states are of both spins, and are converged to about 5%, except beside narrow peaks and in dips. Those at the Fermi level are averaged over about 0.1 eV, so beside a steep edge they take in its tail.", "The rest of the states lies in shells that aren't named, such as most elements' outer s, or in no orbital, as between the atoms. Most metals' empty p shells aren't projected on, so their neighbours' counts and shares take in part of that weight.", "The remaining notes are on the crystal's structure and ground state.", "r²SCAN puts the magnetic metals Cr, Fe and Co too low in energy beside many of their compounds, so one that has been made can seem unstable, most of all where that element is among its competing phases.", "r²SCAN can give a metal moments that are too large, or that the real one lacks, and can choose the wrong order."], "structure": {"cell": {"a": 7.41, "b": 4.304, "c": 3.984}, "sites": [["Co", "8g", 0.1675, 0.1626, 0.25], ["Ni", "4c", 0, 0.6608, 0.25]], "relaxed_in": "r²SCAN", "starting_structure": "a calculated one from the Alexandria database"}, "values": {"filled_shells": {"Co 3d": {"electrons_per_atom": 7.8, "centre_eV": -2.8, "lower_mark_eV": -4.9, "upper_mark_eV": -0.9}, "Ni 3d": {"electrons_per_atom": 8.8, "centre_eV": -2.41, "lower_mark_eV": -4.5, "upper_mark_eV": -0.9}}, "states_at_the_fermi_level_per_eV_per_atom": 0.67, "mean_states_per_eV_per_atom_in_ranges_from_the_fermi_level": {"−1.5 to 0 eV": 1.46, "−0.3 to 0 eV": 0.79, "0 to 0.3 eV": 0.62, "0 to 1.5 eV": 1.04}, "shares_at_the_fermi_level_percent": {"Co 3d": 55, "Ni 3d": 31, "the rest": 14}, "states_at_the_fermi_level_per_eV_per_atom_of_its_element": {"Co 3d": 0.56, "Ni 3d": 0.62}}, "ground_state": {"method": "r²SCAN", "program": "our DFT code", "energy_above_hull_meV_per_atom": 15, "magnetic_order": "ferromagnetic"}, "notes_on_the_results": {"notes": ["Within 1.5 eV of the Fermi level the density of states, per eV and atom and averaged over about 0.1 eV, is highest (3.37) at −1.40 eV. It stays above half of that from −1.93 to −1.18 eV, which reaches beyond those 1.5 eV. Within 1.5 eV of the Fermi level it is lowest (0.38) at the upper end of that range."]}, "run_times": {"this_property": ["Our DFT code, r²SCAN single point with density of states (6 atoms, 900 k-points, 5,508-point k-mesh for the density of states, spin-polarised): 44 s on 16 vCPUs (AMD EPYC)."]}}